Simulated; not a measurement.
{"formula": "TiFeIr2", "space_group": "P4/mmm", "property": "Bader charges", "method": {"name": "r²SCAN, with Bader's analysis of the density", "program": "our DFT code", "known_error": "In our tests on over 100 crystals, our DFT code's and VASP's mean charges of an element differed by 0.01 e in the median, and by about 0.3 e at most, in perchlorates, where our DFT code's match a calculation with all the electrons."}, "notes": ["A Bader charge is not an oxidation state: in a salt it's usually smaller, and in an alloy it also counts how the atoms share the space.", "Our own script averages the atoms' charges, and gives any maximum of the density on a bond between two like atoms of a non-metal or metalloid to those atoms.", "Electrons between the atoms, as in an electride, count as an atom's unless the density has a maximum there.", "The values leave out spin–orbit coupling.", "The remaining notes are on the crystal's structure and ground state.", "r²SCAN puts the magnetic metals Cr, Fe and Co too low in energy beside many of their compounds, so one that has been made can seem unstable, most of all where that element is among its competing phases.", "r²SCAN can give a metal moments that are too large, or that the real one lacks, and can choose the wrong order."], "structure": {"cell": {"a": 4.007, "c": 3.475}, "sites": [["Ti", "1a", 0, 0, 0], ["Fe", "1c", 0.5, 0.5, 0], ["Ir", "2e", 0, 0.5, 0.5]], "relaxed_in": "r²SCAN", "starting_structure": "a calculated one from the Alexandria database"}, "values": {"mean_charges_e": {"Ti": 1.59, "Fe": 0.61, "Ir": -1.1}, "mean_basin_volumes_Å3": {"Ti": 8.5, "Fe": 10.2, "Ir": 18.6}}, "ground_state": {"method": "r²SCAN", "program": "our DFT code", "energy_above_hull_meV_per_atom": 11, "magnetic_order": "antiferromagnetic"}, "run_times": {"this_property": ["Our DFT code, r²SCAN single point with Bader charges (8 atoms, 720 k-points, spin-polarised): 64 s on 4 vCPUs (AMD EPYC)."]}}